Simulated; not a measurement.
{"formula": "Dy3CoAlS7", "space_group": "P6_3", "property": "surface energy and band edges", "of": {"face": "(0 0 0 1)", "terminations": ["half a plane of S, with S at 0.11 Å beneath it as cut", "half a plane of S, with 3 S at 1.10 Å and 3 Dy at 1.67 Å beneath it as cut"]}, "method": {"name": "r²SCAN on a slab", "program": "our DFT code"}, "notes": ["The cut leaves half of one plane on each side, and a face that ends in a whole plane can have very different values.", "The slab's two sides differ, so its energy and stress are their means, and any pair of numbers is in the order of the terminations.", "The slab is bare and stoichiometric. A learned potential (PET-OMat) chose its cut and starting positions, from which r²SCAN relaxed it, with its middle held.", "The remaining notes are on the crystal's structure and ground state.", "Dy is calculated as trivalent, with its 4f electrons held in the core, so their moment and levels are left out. Its PAW file is pslibrary's, regenerated with an added f projector that was set by agreement with VASP.", "r²SCAN can choose the wrong magnetic order, or give one to a crystal that really has none."], "caution": "Some of these results are doubtful; see the notes after them.", "values": {"mean_surface_energy_J_per_m2": null, "ionisation_energy_eV": null, "electron_affinity_eV": null}, "structure": {"cell": {"a": 9.568, "c": 6.14}, "sites": [["Dy", "6c", 0.1558, 0.3776, 0], ["Co", "2a", 0, 0, 0.3279], ["Al", "2b", "1/3", "2/3", 0.4256], ["S", "2b", "1/3", "2/3", 0.7885], ["S", "6c", 0.0902, 0.5683, 0.2709], ["S", "6c", 0.1026, 0.2358, 0.5924]], "relaxed_in": "r²SCAN", "starting_structure": "a calculated one from the Materials Project", "slab": {"atoms": 96, "thickness_A": 12.3, "surface_cell": {"a": 9.56, "b": 16.58, "gamma": 90.1}}}, "ground_state": {"method": "r²SCAN", "program": "our DFT code", "energy_above_hull_meV_per_atom": 27, "magnetic_order_without_4f_moments": "antiferromagnetic", "kind_of_order_is_decided_in_this_method": false}, "notes_on_the_results": {"notes": ["The slab, or the cell that it's set against, may not have kept the crystal's state of spins and orbitals. So its figures are unreliable, and none is given as a value.", "The cut breaks 9.5 Dy–S (2.77 to 3.01 Å), 3.8 Co–S (2.43 to 2.45 Å) and 3.2 Al–S (2.23 to 2.24 Å) bonds per nm², for the two new faces together.", "The remaining notes are on the crystal's structure and ground state.", "In its magnetic order, a distortion shifts atoms by up to 0.02 Å, which is averaged out in the structure that is given.", "Without a U, the gap in r²SCAN of a compound with moments on an open d shell can be several times too narrow."], "on_the_method": {"known_error": "None applies, since it gives no value."}}, "run_times": {"this_property": ["The learned potential PET-OMat, first guess at the structure, which DFT may not use (48 atoms): 8 s on 4 vCPUs (AMD EPYC).", "The learned potential PET-OMat, screening and relaxations of candidate slabs, 5 runs: from 8 s (at most 96 atoms) to 7.1 min (at most 96 atoms, 7 faces) on 16 vCPUs (AMD EPYC), summing to 19 min.", "Our DFT code, r²SCAN relaxation in a fixed cell, 6 runs (spin-polarised, cell with vacuum): from 2.0 min (48 atoms, 12 k-points, 6 steps) to 16 min (144 atoms, 4 k-points, 11 steps) on 16 vCPUs (AMD EPYC), summing to 50 min.", "Our DFT code, r²SCAN relaxation in a fixed cell (240 atoms, 4 k-points, spin-polarised, cell with vacuum, 8 steps): 22 min on 32 vCPUs (AMD EPYC).", "Our DFT code, r²SCAN single point, 14 runs (spin-polarised): from 34 s (48 atoms, 6 k-points, cell with vacuum) to 13 min (96 atoms, 15 k-points, cell with vacuum) on 16 vCPUs (AMD EPYC), summing to 66 min.", "Our DFT code, r²SCAN single point, 7 runs (spin-polarised): from 11 min (48 atoms, 280 k-points) to 2.7 h (240 atoms, 20 k-points, cell with vacuum) on 32 vCPUs, summing to 5.9 h.", "Our DFT code, r²SCAN single point with band energies, 4 runs (spin-polarised): from 28 s (48 atoms, 8 k-points, bands at 1 k-point) to 15 min (96 atoms, 15 k-points, bands at 17 k-points, cell with vacuum) on 16 vCPUs (AMD EPYC), summing to 23 min.", "Our DFT code, r²SCAN single point with band energies (240 atoms, 6 k-points, bands at 14 k-points, spin-polarised, cell with vacuum): 46 min on 32 vCPUs (Intel Xeon).", "Our DFT code, HSE06 single point with band energies (48 atoms, 8 k-points, bands at 3 k-points, spin-polarised): 73 min on 32 vCPUs (AMD EPYC).", "Our DFT code, HSE06 single point, unfinished (48 atoms, 6 k-points, spin-polarised, cell with vacuum): 7.1 h on 16 vCPUs (AMD EPYC).", "Our DFT code, HSE06 single point (48 atoms, 6 k-points, spin-polarised, cell with vacuum): 6.5 h on 16 vCPUs (Intel Xeon).", "Together these used 524 vCPU-hours.", "These runs were for 6 cuts of its faces together."]}}